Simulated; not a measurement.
{"formula": "CsLiZnS2", "space_group": "I-4m2", "property": "orbital make-up of the electronic states", "method": {"name": "r²SCAN, with Löwdin's projections of the states", "program": "our DFT code", "known_error": "In our tests on 61 crystals, our DFT code and VASP agreed within 0.05 eV on a centre and 1 point on a share nine times in ten, but another choice of orbitals often changes a share by 10 to 60% of itself, and typically moves a centre by 0.1 eV, or by 0.3 for an early metal's d and 0.7 for a metal's p."}, "notes": ["Our DFT code projects the states on free atoms' orbitals, made orthogonal by Löwdin's method, and our own script averages over energy, so counts and shares are approximate.", "A shell's centre is the mean energy of the middle 80% of its filled states, over all its element's atoms, and its marks are the means around their 10% and 90% points. Its count includes its share of the bonds, so a formally empty shell has one too.", "In our tests against measurement (in arXiv:1505.05245 and arXiv:2007.11150), r²SCAN put the d states of Zn and Cd 1.6 to 3.2 eV too high.", "Energies are from the valence-band top, and states are counted down to −17 eV. A shell may have gaps between its marks, so its centre is a mean and needn't be a level. Weight in a distant band can pull a mark far out, and the centre too.", "The shares of the highest filled and the lowest empty state are means over any states that are degenerate with them. Those within 0.3 eV can differ, since a flatter band nearby can outweigh that state.", "The empty d shell of Cs isn't projected on, so the other atoms' shares take in part of that weight.", "These states are calculated without spin–orbit coupling, which would split Cs 5p.", "The remaining notes are on the crystal's structure and ground state.", "The gap in r²SCAN is typically 20 to 30% too narrow, by our tests."], "caution": "Some of these results are doubtful; see the notes after them.", "values": {"filled_shells": {"Cs 5p": {"electrons_per_atom": 6.0, "centre_eV": -7.77, "lower_mark_eV": -8.2, "upper_mark_eV": -7.3}, "Zn 3d": {"electrons_per_atom": 10.0, "centre_eV": -5.84, "lower_mark_eV": -6.0, "upper_mark_eV": -5.4}, "S 3p": {"electrons_per_atom": 5.3, "centre_eV": -1.47, "lower_mark_eV": -3.9, "upper_mark_eV": -0.3}}, "shares_within_0.3_eV_of_the_valence_band_top_percent": {"S 3p": 94, "Zn 3d": 4, "the rest": 3}, "shares_within_0.3_eV_of_the_conduction_band_bottom_percent": {"S 3p": 13, "the rest": 87}, "shares_of_the_highest_filled_state_percent": {"S 3p": 94, "Zn 3d": 4, "the rest": 2}, "shares_of_the_lowest_empty_state_percent": {"S 3p": 9, "the rest": 91}}, "structure": {"cell": {"a": 4.045, "c": 14.157}, "sites": [["Cs", "2a", 0, 0, 0], ["Li", "2c", 0, 0.5, 0.25], ["Zn", "2d", 0, 0.5, 0.75], ["S", "4e", 0, 0, 0.3414]], "relaxed_in": "r²SCAN", "starting_structure": "a calculated one from the Materials Project"}, "ground_state": {"method": "r²SCAN", "program": "our DFT code", "energy_above_hull_meV_per_atom": 0, "magnetic_order": "none"}, "notes_on_the_results": {"notes": ["The highest energy at which Cs 5p holds most of the states is −7.23 eV, and the next band begins 1.15 eV above that.", "The rest of the states lies in shells that aren't named, such as most elements' outer s, or in no orbital, as between the atoms. At the conduction-band bottom it is so large that the named shells are a poor description. Most metals' empty p shells aren't projected on, so their neighbours' counts and shares take in part of that weight."]}, "run_times": {"this_property": ["Our DFT code, r²SCAN single point with density of states (5 atoms, 7×7×7 k-mesh, 14×14×14 k-mesh for the density of states): 18 s on 4 vCPUs (AMD EPYC)."]}}